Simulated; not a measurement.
{"formula": "CsAg2SbCl6", "space_group": "R3", "property": "Bader charges", "method": {"name": "r²SCAN+rVV10, with Bader's analysis of the density", "program": "our DFT code", "known_error": "In our tests on over 100 crystals, our DFT code's and VASP's mean charges of an element differed by 0.01 e in the median, and by about 0.3 e at most, in perchlorates, where our DFT code's match a calculation with all the electrons."}, "notes": ["A Bader charge is not an oxidation state: in a salt it's usually smaller, and in an alloy it also counts how the atoms share the space.", "Our own script averages the atoms' charges, and gives any maximum of the density on a bond between two like atoms of a non-metal or metalloid to those atoms.", "The values leave out spin–orbit coupling.", "The remaining notes are on the crystal's structure and ground state.", "r²SCAN+rVV10 puts Cu's and Ag's filled d levels too high, so such a compound's gap is typically 1 to 2 eV too narrow, and can close.", "With spin–orbit coupling a gap in r²SCAN+rVV10 is usually too narrow, so it needn't be nearer the real one than the gap without."], "structure": {"cell": {"a": 7.142, "c": 19.058}, "sites": [["Cs", "3a", 0, 0, 0], ["Ag", "3a", 0, 0, 0.2088], ["Ag", "3a", 0, 0, 0.7458], ["Sb", "3a", 0, 0, 0.5496], ["Cl", "9b", 0.0078, 0.3474, 0.4779], ["Cl", "9b", 0.1368, 0.7876, 0.3024]], "relaxed_in": "r²SCAN+rVV10", "starting_structure": "a calculated one from the Alexandria database"}, "values": {"mean_charges_e": {"Cs": 0.88, "Ag": 0.61, "Sb": 1.68, "Cl": -0.63}, "mean_basin_volumes_Å3": {"Cs": 37.5, "Ag": 20.1, "Sb": 20.2, "Cl": 30.1}}, "ground_state": {"method": "r²SCAN+rVV10", "program": "our DFT code", "energy_above_hull_meV_per_atom": 57, "magnetic_order": "none"}, "run_times": {"this_property": ["Our DFT code, r²SCAN+rVV10 single point with Bader charges (10 atoms, 162 k-points): 66 s on 4 vCPUs (Intel Xeon)."]}}